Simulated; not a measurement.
{"formula": "PbP2O7", "space_group": "P2_1", "property": "orbital make-up of the electronic states", "method": {"name": "r²SCAN, with Löwdin's projections of the states", "program": "our DFT code", "known_error": "In our tests on 61 crystals, our DFT code and VASP agreed within 0.05 eV on a centre and 1 point on a share nine times in ten, but another choice of orbitals often changes a share by 10 to 60% of itself, and typically moves a centre by 0.1 eV, or by 0.3 for an early metal's d and 0.7 for a metal's p."}, "notes": ["Our DFT code projects the states on free atoms' orbitals, made orthogonal by Löwdin's method, and our own script averages over energy, so counts and shares are approximate.", "A shell's centre is the mean energy of the middle 80% of its filled states, over all its element's atoms, and its marks are the means around their 10% and 90% points. Its count includes its share of the bonds, so a formally empty shell has one too.", "What a shell has below the lowest energy that is counted, as in the 2s bands of N, O and F, is left out, so its count can be short.", "Energies are from the valence-band top, and states are counted down to −12 eV, or −17 for Pb 6s. A shell may have gaps between its marks, so its centre is a mean and needn't be a level. Weight in a distant band can pull a mark far out, and the centre too.", "The shares of the highest filled and the lowest empty state are means over any states that are degenerate with them. Those within 0.3 eV can differ, since a flatter band nearby can outweigh that state.", "The rest of the states lies in shells that aren't named, such as most elements' outer s, or in no orbital, as between the atoms.", "These states are calculated without spin–orbit coupling, which would split Pb 6p.", "The remaining notes are on the crystal's structure and ground state.", "The gap in r²SCAN is typically 20 to 30% too narrow, by our tests."], "structure": {"cell": {"a": 4.979, "b": 8.343, "c": 7.301, "beta": 110.88}, "sites": [["Pb", "2a", 0.0096, 0, 0.2239], ["P", "2a", 0.3905, 0.8166, 0.985], ["P", "2a", 0.3877, 0.7278, 0.5961], ["O", "2a", 0.2191, 0.5737, 0.5892], ["O", "2a", 0.2565, 0.6568, 0.0038], ["O", "2a", 0.2424, 0.9616, 0.0319], ["O", "2a", 0.2919, 0.196, 0.3525], ["O", "2a", 0.2875, 0.3105, 0.8976], ["O", "2a", 0.2822, 0.8226, 0.4077], ["O", "2a", 0.3484, 0.8437, 0.7591]], "relaxed_in": "r²SCAN", "starting_structure": "a calculated one from the Open Quantum Materials Database"}, "values": {"filled_shells": {"Pb 6s": {"electrons_per_atom": 0.9, "centre_eV": -7.91, "lower_mark_eV": -9.7, "upper_mark_eV": -2.9}, "Pb 6p": {"electrons_per_atom": 0.9, "centre_eV": -4.93, "lower_mark_eV": -7.1, "upper_mark_eV": -1.8}, "P 3p": {"electrons_per_atom": 1.1, "centre_eV": -4.95, "lower_mark_eV": -8.7, "upper_mark_eV": -2.1}, "O 2p": {"electrons_per_atom": 5.0, "centre_eV": -2.49, "lower_mark_eV": -6.7, "upper_mark_eV": -0.4}}, "shares_within_0.3_eV_of_the_valence_band_top_percent": {"O 2p": 98, "the rest": 2}, "shares_within_0.3_eV_of_the_conduction_band_bottom_percent": {"Pb 6s": 44, "O 2p": 34, "P 3p": 2, "the rest": 19}, "shares_of_the_highest_filled_state_percent": {"O 2p": 97, "the rest": 2}, "shares_of_the_lowest_empty_state_percent": {"Pb 6s": 44, "O 2p": 33, "P 3p": 2, "the rest": 21}}, "ground_state": {"method": "r²SCAN", "program": "our DFT code", "energy_above_hull_meV_per_atom": 35, "magnetic_order": "none"}, "run_times": {"this_property": ["Our DFT code, r²SCAN single point with density of states (20 atoms, 72 k-points, 672-point k-mesh for the density of states): 67 s on 16 vCPUs (Intel Xeon)."]}}